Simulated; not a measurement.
{"formula": "Y2VO4(PO4)", "space_group": "I-4m2", "property": "dielectric response", "method": {"name": "r²SCAN perturbation theory, at 0 K", "program": "dft", "known_error": "In our tests against measurements, in r²SCAN, electronic permittivities under 5, in transition metals' compounds, were typically 10% off (4 crystals), and static ones under 20 were 4% off (85, mostly measured at room temperature)."}, "notes": ["The indices and the reflectance, at normal incidence, hold well below the gap and above the vibrations, and the polarisability is by Clausius and Mossotti's relation. A single permittivity is a mean over directions, and the single index and the reflectance follow from the mean electronic permittivity. The principal indices are listed lowest first, and the birefringence is their spread.", "Tensors have x along a and y in the plane of a and b, and a Born tensor is that of the atom at its site's listed position, with a row for each direction of the field. An element's sites are numbered in the structure's order.", "The listed frequencies are harmonic, at Γ and transverse, with each degenerate set given once. Stability away from Γ wasn't calculated.", "The static permittivity is for a cell that keeps its shape, so it leaves out any part from a piezoelectric strain.", "The remaining notes are on the crystal's structure and ground state.", "In our tests on thirteen oxides of pentavalent V, the gap in r²SCAN was from 13% narrower than the measured one to 30% wider, and more often wider."], "structure": {"cell": {"a": 7.03, "c": 6.154}, "sites": [["Y", "2a", 0, 0, 0], ["Y", "2c", 0, 0.5, 0.25], ["V", "2b", 0, 0, 0.5], ["P", "2d", 0, 0.5, 0.75], ["O", "8i", 0.1846, 0, 0.6786], ["O", "8i", 0.3275, 0, 0.0938]], "relaxed_in": "r²SCAN", "starting_structure": "a calculated one, made by putting other elements into a structure from the Materials Project or the Crystallography Open Database and relaxing it with the learned potential PET-OMat"}, "values": {"static_permittivity": 10.0, "electronic_permittivity": 3.55, "ionic_permittivity": 6.47, "refractive_index": 1.88, "principal_refractive_indices": [1.829, 1.829, 1.991], "birefringence": 0.162, "reflectance_below_the_gap": 0.094, "electronic_polarisability_Å3_per_formula_unit": 16.7, "static_permittivity_tensor": [[8.94, 0, 0], [0, 8.94, 0], [0, 0, 12.2]], "electronic_permittivity_tensor": [[3.34, 0, 0], [0, 3.34, 0], [0, 0, 3.96]], "born_charges_e": [{"site": "Y1", "mean": 3.95, "tensor": [[3.44, 0, 0], [0, 3.44, 0], [0, 0, 4.98]]}, {"site": "Y2", "mean": 4.37, "tensor": [[4.46, 0, 0], [0, 4.46, 0], [0, 0, 4.17]]}, {"site": "V", "mean": 3.87, "tensor": [[3.28, 0, 0], [0, 3.28, 0], [0, 0, 5.03]]}, {"site": "P", "mean": 3.68, "tensor": [[3.45, 0, 0], [0, 3.45, 0], [0, 0, 4.13]]}, {"site": "O1", "mean": -2.02, "tensor": [[-2.89, 0, -1.08], [0, -0.78, 0], [-1.13, 0, -2.4]]}, {"site": "O2", "mean": -1.94, "tensor": [[-2.57, 0, -0.61], [0, -1.08, 0], [-0.52, 0, -2.18]]}], "infrared_active_frequencies_cm-1": [145, 166, 184, 204, 251, 257, 293, 322, 343, 495, 542, 620, 835, 848, 986, 1030], "permittivity_that_each_adds": [0.07, 0.0, 0.01, 2.56, 0.0, 1.93, 0.37, 0.24, 0.1, 0.03, 0.05, 0.03, 0.52, 0.26, 0.18, 0.12], "other_optical_frequencies_cm-1": [98, 205, 287, 388, 431, 508, 927, 963], "highest_polar_longitudinal_frequency_cm-1": 1104}, "ground_state": {"method": "r²SCAN", "program": "dft", "energy_above_hull_meV_per_atom": 6, "magnetic_order": "none"}, "notes_on_the_results": {"notes": ["Of the 6.47 that the ions add to the mean permittivity, 2.56 comes from the vibration at 204 cm⁻¹ (kinetic energy 43% O, 42% Y and 14% P), 1.93 from that at 257 cm⁻¹ (51% O, 38% Y and 11% P) and 0.52 from that at 835 cm⁻¹ (70% O and 29% V). The polar vibrations' mean frequency, weighted by what each adds and taken over inverse squares, is 253 cm⁻¹.", "The lowest optical vibration's kinetic energy is 100% O, and the highest one's 57% O and 43% P."]}, "run_times": {"this_property": ["r²SCAN DFPT Γ-point phonons, permittivity and Born charges with their ground state (12 atoms, 4×4×4 k-mesh, further k-points of its own for the field's response): 20 s on 16 vCPUs (AMD EPYC)."]}}